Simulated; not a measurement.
{"formula": "ScSbSe3", "space_group": "P2_1/m", "property": "point defect", "of": {"defect": "interstitial Sb"}, "method": {"name": "r²SCAN+rVV10 supercell at one k-point, searched from several starting structures in PBEsol, corrected for its size, and set against HSE06's band edges", "program": "VASP 6.6.1, with our DFT code for the band edges and the permittivity, and pydefect 0.10.1 for the correction", "known_error": "This sort of defect wasn't checked systematically, but donors' levels deeper than 0.1 eV were 0.4 eV from measured ones on average, and anion vacancies' 0.6 eV; formation energies were 0.5 eV off for Schottky and Frenkel pairs, nearly all in halides, and a like calculation of neutral oxygen vacancies was 0.8 eV off."}, "notes": ["Charges from +3 to −1 were calculated, in a supercell of 50 atoms whose images lie 10.5 Å apart. There, at one mean-value k-point, away from Γ, VASP relaxed 21 defect structures with PBEsol, and then, with r²SCAN+rVV10, the best at each charge that the defect held. A relaxation stops, often at its first step in the second functional, once it is predicted to gain under 4 meV more in the first or 8 meV in the second, and that gain is counted. One that runs out of steps may have up to 50 meV left. The size correction (after Kumagai and Oba) uses a static permittivity of 8 to 26 by axis.", "Each charge's spin was chosen at a k-point that splits degenerate levels, and in PBEsol unless another came close there, so a higher one may be the true one. Only its likeliest places were calculated, so a lower one may have been missed. Only the nearest neighbours are listed, so longer bonds may be left out.", "The remaining notes are on the crystal's structure and ground state.", "Without spin–orbit coupling, a narrow gap in r²SCAN+rVV10 of a compound of Sb, Te, Hg or Tl can be too wide as well as too narrow."], "caution": "Some of these results are doubtful; see the notes after them.", "values": {"host_band_gap_eV": 1.13, "stable_charges": [3, 1, -1], "further_charges_may_be_stable": true, "transition_levels": [{"charges": "+3/+1", "above_valence_band_eV": 0.18, "below_conduction_band_eV": 0.95}, {"charges": "+1/-1", "above_valence_band_eV": 0.63, "below_conduction_band_eV": 0.51}], "formation_energy_with_fermi_level_at_valence_band_top_eV": {"+3": 1.16, "+2": 1.72, "+1": 1.52, "0": 2.16, "-1": 2.78}, "formation_energy_with_fermi_level_in_mid_gap_eV": 2.09, "growth_for_these_energies": {"favours_the_defect": "most", "chemical_potentials_from_elements_at_0_K_eV": {"Sb": 0.0}, "in_equilibrium_with": ["the phases into which the crystal would decompose, in its place", "elemental Sb"]}, "opposite_growth": {"chemical_potentials_from_elements_at_0_K_eV": {"Sb": -0.71}, "in_equilibrium_with": ["the phases into which the crystal would decompose, in its place", "solid Sb₂Se₃ from the Materials Project", "solid SbSe₂ (structure by analogy)"], "adds_to_formation_energy_eV": 0.71}, "capture_of_a_carrier": {"charge_before": 3, "captures": "electron", "zero_phonon_line_eV": 0.58, "relaxation_energy_eV": 0.15, "mean_phonon_energy_meV": 18, "huang_rhys_factor": 8.4, "classical_barrier_to_nonradiative_capture_eV": 0.3, "emission_peak_if_radiative_eV": 0.43, "emission_width_at_300_K_eV": 0.21}}, "structure": {"cell": {"a": 7.007, "b": 3.888, "c": 9.657, "beta": 89.94}, "sites": [["Sc", "2e", 0.0688, 0.25, 0.326], ["Sb", "2e", 0.4195, 0.25, 0.7017], ["Se", "2e", 0.0876, 0.25, 0.8323], ["Se", "2e", 0.397, 0.25, 0.1587], ["Se", "2e", 0.7772, 0.25, 0.5095]], "relaxed_in": "r²SCAN+rVV10", "starting_structure": "a calculated one from the Alexandria database"}, "ground_state": {"method": "r²SCAN+rVV10", "program": "our DFT code", "energy_above_hull_meV_per_atom": 27, "magnetic_order": "none"}, "notes_on_the_results": {"notes": ["Aligned by the mean electrostatic potential, HSE06's valence-band top lies 0.10 eV below r²SCAN+rVV10's, and its conduction-band bottom 0.26 eV above r²SCAN+rVV10's, whose gap is 0.78 eV with the supercell's settings. These values leave out spin–orbit coupling, which narrows the ground state's gap by 0.04 eV. Unless it is said below, a deep level stays put while those edges move, so its depth changes by that edge's shift.", "The level (+3/+1) takes more than one electron at once (negative U), and there the charge +2 lies 0.37 eV higher. The level (+1/−1) takes more than one electron at once, but there the charge 0 lies 0.01 eV higher, so near that a negative U isn't shown.", "At a charge of +3, it has 6 Se at 2.69 to 3.11 Å. At a charge of +1, it has 3 Se at 2.57 to 3.01 Å and 1 Sb at 2.92 Å, and one Se atom has moved 1.0 Å off its site. At a charge of −1, it has 2 Se at 2.53 to 3.07 Å, 1 Sb at 2.79 Å and 1 Sc at 3.04 Å, and one Se atom has moved 1.2 Å away from it.", "These energies put the crystal 27 meV per atom above its competing phases of other formulas, which is within the functional's error, so it is taken as level with them, which narrows the chemical potentials' range or fixes them.", "At a charge of +3 the defect can capture an electron from the conduction-band bottom, which frees 0.58 eV. The atoms then move, by 2.4 amu^½ Å in mass-weighted distance, and give 0.15 eV to phonons, so the emission peaks at 0.43 eV. By the forces that set off that motion, the phonons' mean energy is 18 meV, and so the Huang–Rhys factor is 8.4. That makes the band 0.12 eV wide at half its height in the cold, and 0.21 eV at 300 K. The two states' parabolas cross 0.30 eV up, which is the classical barrier to capture without light. Any error in HSE06's gap passes into these energies. This capture is at the level (+3/+2), 0.56 eV above the valence-band top and 0.58 eV below the conduction-band bottom. That isn't among the levels above, since the state at a charge of +2 misses being stable by 0.37 eV where it comes nearest. In that state, with one unpaired electron and 58% of the atoms' spin on two Sb and one Sc, it has 6 Se at 2.73 to 3.17 Å. Stiff modes rule the phonons' mean energy, so the Huang–Rhys factor is a lower bound. In our tests in GaN, this method's emission peaks were 0.15 to 0.9 eV too low.", "That near the valence-band top, and at so high a charge, (+3/+1) may not lie in the gap at all, given the error of the correction for the cell's size. The search stops at a charge of +3, though the defect has more electrons to lose. So a level may be missing, and the formation energy too high where the Fermi level is low."]}, "run_times": {"this_property": ["Our DFT code, r²SCAN single point, 2 runs (10 atoms): 7 s (36 k-points) and 13 s (144 k-points) on 4 vCPUs (AMD EPYC).", "Our DFT code, r²SCAN single point with band energies (10 atoms, 96 k-points, bands at 139 k-points): 12 s on 16 vCPUs (AMD EPYC).", "Our DFT code, r²SCAN single point with band energies, 2 runs (10 atoms): 13 s (72 k-points, bands at 4 k-points) and 18 s (96 k-points, bands at 40 k-points) on 4 vCPUs (AMD EPYC).", "Our DFT code, HSE06 single point with band energies (10 atoms, 72 k-points, bands at 2 k-points): 2.9 min on 16 vCPUs (AMD EPYC).", "Our DFT code, r²SCAN DFPT Γ-point phonons, permittivity and Born charges with their ground state (10 atoms, 96 k-points, further k-points of its own for the field's response): 82 s on 16 vCPUs (AMD EPYC).", "pydefect, finite-size charge corrections, 34 runs: 2 to 5 s each on 4 vCPUs, summing to 88 s.", "Its runs, timed or not, include those on the perfect crystal, and any on an element, but not those behind its hull of competing phases."]}}